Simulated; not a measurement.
{"formula": "CuSe", "space_group": "P6_3/mmc", "property": "relaxed structure and ground state", "method": {"name": "vdW-DF2", "program": "VASP 6.6.1", "in_general": "The crystal is relaxed with density functional theory in VASP, a plane-wave PAW code, using vdW-DF2, a nonlocal van der Waals functional, with spin. DFT starts from a learned potential's guess (PET-MAD or PET-OMat) where that lies near the starting structure, and from the starting structure too where the guess goes far. A few collinear magnetic orders are tried wherever a moment survives, and the relaxation keeps the starting symmetry unless such an order lowers it. All this is at 0 K, for perfectly ordered crystals, without zero-point energy, spin–orbit coupling or a Hubbard U. VASP gives the energies, forces and stresses, and our own optimiser moves the atoms and the cell, with the stress corrected for the finite cutoff."}, "values": {"volume_Å3_per_atom": 22.94, "density_g_per_cm3": 5.16, "formation_energy_eV_per_atom": -0.182, "band_gap_eV": 0.0, "magnetic_order": "none"}, "structure": {"cell": {"a": 4.166, "c": 18.312}, "sites": [["Cu", "2c", "1/3", "2/3", 0.25], ["Cu", "4f", "1/3", "2/3", 0.6063], ["Se", "2d", "1/3", "2/3", 0.75], ["Se", "4e", 0, 0, 0.0685]], "relaxed_in": "vdW-DF2", "starting_structure": "a calculated one from the Materials Project", "before_relaxation": {"space_group": "P6_3/mmc", "cell": {"a": 4.021, "c": 17.485}, "sites": [["Cu", "2c", "1/3", "2/3", 0.25], ["Cu", "4f", "1/3", "2/3", 0.6077], ["Se", "2d", "1/3", "2/3", 0.75], ["Se", "4e", 0, 0, 0.0695]]}}, "notes_on_the_results": {"notes": ["Relaxed CuSe: space group P6_3/mmc, 12 atoms in the primitive cell, 22.94 Å³ per atom, 5.16 g/cm³", "Neighbours: Cu1 has 3 Se at 2.41 Å [CuSe₃ trigonal plane]. Cu2 has 4 Se (3 at 2.50 and 1 at 2.63 Å) [CuSe₄ tetrahedron, angles 106 to 113°]. Se1 has 5 Cu (3 at 2.41 and 2 at 2.63 Å). Se2 has 3 Cu at 2.50 Å and 1 Se at 2.51 Å. The shortest Cu–Cu distance is 3.56 Å.", "Formation energy: −0.182 eV per atom, from fcc Cu (space group Fm-3m) and trigonal Se (space group P3_121).", "Magnetism: no moments. No lower state came from starting with parallel spins.", "Band gap (vdW-DF2): none, so it is a metal. The density of states at the Fermi level, averaged over about 0.1 eV, is 0.36 per eV per atom."]}, "run_times": {"this_calculation": ["VASP, vdW-DF2 single point, 4 runs (12 atoms): from 42 s (25 k-points, spin-polarised, light settings) to 2.5 min (128 k-points, spin-polarised, light settings) on 16 vCPUs (AMD EPYC), summing to 7.0 min.", "The learned potential PET-OMat, finite-difference Hessian to precondition DFT's relaxation (12 atoms): 9 s on 4 vCPUs (Intel Xeon).", "VASP, vdW-DF2 relaxation (12 atoms, 128 k-points, 4 steps): 4.8 min on 16 vCPUs (AMD EPYC).", "VASP, vdW-DF2 single point with band energies (12 atoms, 300 k-points, bands at 66 k-points): 2.6 min on 16 vCPUs (Intel Xeon).", "Together these used 3.9 vCPU-hours."]}}